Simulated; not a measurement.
{"conductor": "RhSi (B20)", "space_group": "P2_13 (198)", "shape": "a free-standing wire along [111]", "atoms_in_the_bare_cut's_repeat": "Rh42Si42", "nominal_diameter_nm_at_r²SCAN's_lattice": 1.3, "series": ["The wires of RhSi (B20) along [111]", "Conductors' bare wires of about 1.25 nm in diameter"], "about": "The ballistic conductance counts the channels that are open along the current, with the atoms at rest. It's the most that this perfect periodic structure could pass, with ideal contacts, and isn't a resistivity: a real line conducts far less once it's longer than a mean free path, and roughness can scatter its surface's states most.", "method": "Plane-wave PAW DFT in VASP, in r²SCAN, PBEsol and RPBE, at 450 eV, with the datasets Si and Rh_pv, about 11 Å of vacuum and no dipole correction. The structure is r²SCAN's, and in PBEsol and RPBE it's scaled evenly to that method's own bulk volume, without being relaxed again. The self-consistent run, which gives the work function, has a Gaussian smearing of 0.06 eV, and k-points that span 60 Å or more. In its fixed potential we took the bands and their slopes at 30 k-points in r²SCAN, on a mesh that is 3 times as fine near the Fermi level. Our own script then continued each level linearly across its cell of that mesh, found the chemical potential at 300 K, and averaged the number of open channels over the electrons' energies. The bulk's values are calculated likewise, along the same direction. The nominal diameter and cross-section are those of a cylinder that holds the conductor's atoms at the bulk's mean volume for an atom. The excess energy is at 0 K, over as much of the bulk crystal as its atoms make. 1 fΩ m² is 10⁻¹⁵ Ω m², and one quantum is 77.5 µS.", "structure_found_by": "Of the round cuts of about this diameter through the crystal, we took the one that breaks the fewest bonds for its girth and keeps near the formula, by a count of bonds and not by DFT. It keeps r²SCAN's bulk lattice along its axis, in the shortest repeat. PBEsol relaxed all its atoms, both as cut and from a shaken start with no symmetry. The shaken one ended no lower, to within 20 meV, so r²SCAN then relaxed the other. Longer repeats and other packings weren't searched, so it needn't be the lowest form, and a real wire might reconstruct or break up. r²SCAN's relaxation has 0.1 eV of smearing, and k-points that span 40 Å or more. With those it also tried a start with parallel moments and one with mixed signs. No moment of 0.1 μB stayed that lowers the cell by 3 meV, so the final runs start with no spin.", "tests": "Our sums gave free electrons' exact conductance within 1% in one, two and three dimensions, but they can miscount at a node or a small gap, usually upwards, unless the mesh there is very fine. Several metals' bulk conductances are within about 1% of those that a second code, our DFT code, gave by another method, and CoSi's and CuAl2's within 3%. A finer mesh moved most tested bulks' by at most about 1%. In six wires, of Cu, Ru, Mo, NiAl, CoSi and NbAs, a cutoff of 600 eV, 5 Å more vacuum or denser k-points in the self-consistent run moved r²SCAN's conductance by at most 1.3%, its excess energy by 0.2% and its work function by 0.09 eV (2%). Two other settings matter more. ", "lab_check": "The conductance hasn't been checked against measurements. The work functions missed our check, on 24 clean faces of ten elements, in films of 1.5 nm or more, against Derry, Kern and Worth's recommended values (as arXiv:1902.07811 quotes them). On average r²SCAN's were 0.28 eV (5.9%) off, PBEsol's 0.20 eV (4.2%) and RPBE's 0.41 eV (8.7%), mostly too low, where our mark was 5%. Their changes between faces were 38 to 43% off, against a mark of 35%, though about 89% had the right sign.", "doubts": ["Some of these results are doubtful; see the notes after them."], "results": {"r²SCAN": {"ballistic_conductance_along": {"[111]": {"in_quanta_of_2e2_over_h": 2.01, "per_area_of_the_cross_section_per_fOhm_m2": 0.117, "the_bulk's_per_fOhm_m2": 0.1, "over_the_bulk's": 1.17, "quanta_with_the_chemical_potential_shifted_by_eV": {"-0.2": 1.35, "-0.1": 1.83, "+0.1": 1.9, "+0.2": 1.69}, "conductivity_over_the_bulk's_if_all_states_had_one_lifetime": 0.381}}, "density_of_states_at_the_chemical_potential_per_eV_and_atom_of_the_conductor": 0.391, "the_bulk's_density_of_states": 0.126, "work_function_eV": 4.72, "excess_energy_eV_per_atom": 0.501, "excess_energy_per_nominal_surface_J_m2": 2.03}, "PBEsol": {"lengths_scaled_by": 0.9973, "ballistic_conductance_along": {"[111]": {"in_quanta_of_2e2_over_h": 1.97, "per_area_of_the_cross_section_per_fOhm_m2": 0.115, "the_bulk's_per_fOhm_m2": 0.103, "over_the_bulk's": 1.12, "quanta_with_the_chemical_potential_shifted_by_eV": {"-0.2": 1.37, "-0.1": 1.75, "+0.1": 1.71, "+0.2": 1.75}, "conductivity_over_the_bulk's_if_all_states_had_one_lifetime": 0.372}}, "density_of_states_at_the_chemical_potential_per_eV_and_atom_of_the_conductor": 0.425, "the_bulk's_density_of_states": 0.132, "work_function_eV": 4.74, "excess_energy_eV_per_atom": 0.55, "excess_energy_per_nominal_surface_J_m2": 2.24}, "RPBE": {"lengths_scaled_by": 1.0112, "ballistic_conductance_along": {"[111]": {"in_quanta_of_2e2_over_h": 2.14, "per_area_of_the_cross_section_per_fOhm_m2": 0.122, "the_bulk's_per_fOhm_m2": 0.105, "over_the_bulk's": 1.16, "quanta_with_the_chemical_potential_shifted_by_eV": {"-0.2": 1.41, "-0.1": 1.74, "+0.1": 1.88, "+0.2": 1.75}, "conductivity_over_the_bulk's_if_all_states_had_one_lifetime": 0.39}}, "density_of_states_at_the_chemical_potential_per_eV_and_atom_of_the_conductor": 0.453, "the_bulk's_density_of_states": 0.147, "work_function_eV": 4.57, "excess_energy_eV_per_atom": 0.418, "excess_energy_per_nominal_surface_J_m2": 1.66}}, "agreement_on_the_conductance_per_area": {"[111]": {"range_across_methods_as_percent_of_their_mean": 5, "it_is": "above the bulk's in every method"}}, "inside_the_wire": {"about": "In r²SCAN. The shares of the conductance along [111] weigh each state by its projections on the atoms' spheres, which favour d orbitals.", "a_bond_joins_atoms_of_the_ideal_cut_within_A": 2.98, "percent_of_the_bulk's_bonds_lost": 20, "mean_change_in_a_bond's_length_percent": -0.7, "widest_distance_across_between_nuclei_A": 12.5, "percent_of_atoms_that_lost_a_bond": 61, "percent_of_the_conductance_on_those": 69}, "structure_in_r²SCAN": {"repeat_A": [[8.1159, 0.0, 0.0]], "currents'_directions": {"[111]": [1.0, 0.0, 0.0]}, "atoms_A": [["Si", 3.083, 5.79, 11.15], ["Si", 6.777, 6.053, 9.544], ["Rh", 1.172, 6.031, 9.528], ["Rh", 4.931, 4.506, 10.107], ["Rh", 4.916, 7.281, 10.539], ["Si", 0.358, 6.669, 11.762], ["Rh", 7.645, 4.363, 11.216], ["Si", 5.774, 5.634, 12.281], ["Si", 3.092, 4.686, 8.411], ["Si", 3.085, 7.581, 8.909], ["Rh", 2.227, 3.574, 10.485], ["Rh", 2.179, 8.108, 11.135], ["Rh", 7.583, 8.299, 10.223], ["Rh", 4.957, 6.265, 7.854], ["Si", 0.432, 3.817, 8.878], ["Si", 1.43, 4.136, 12.804], ["Rh", 3.913, 4.179, 12.753], ["Si", 0.409, 7.713, 7.902], ["Rh", 7.677, 5.536, 7.275], ["Rh", 2.346, 6.488, 13.439], ["Si", 5.842, 3.93, 7.868], ["Si", 4.032, 8.086, 12.745], ["Rh", 6.467, 7.858, 12.808], ["Si", 5.747, 8.571, 8.449], ["Si", 5.772, 2.859, 11.724], ["Rh", 7.769, 5.552, 13.745], ["Rh", 2.285, 6.421, 6.955], ["Si", 4.08, 2.282, 9.527], ["Rh", 6.685, 2.378, 9.547], ["Si", 5.726, 9.567, 11.2], ["Si", 0.434, 2.063, 11.196], ["Si", 1.371, 9.875, 9.483], ["Rh", 3.922, 9.67, 9.581], ["Si", 0.398, 9.513, 12.198], ["Rh", 5.124, 6.054, 14.658], ["Rh", 2.363, 2.422, 7.738], ["Si", 3.157, 1.525, 12.319], ["Si", 1.377, 4.127, 6.171], ["Rh", 3.881, 4.271, 6.081], ["Si", 0.525, 7.777, 14.453], ["Rh", 7.729, 2.69, 13.598], ["Si", 5.826, 3.78, 14.499], ["Rh", 2.255, 9.325, 7.243], ["Si", 4.073, 8.192, 6.197], ["Rh", 6.535, 7.921, 6.179], ["Si", 5.854, 5.682, 5.594], ["Rh", 7.745, 2.635, 6.977], ["Si", 3.203, 11.28, 12.339], ["Rh", 7.646, 9.914, 7.878], ["Rh", 2.278, 9.338, 13.727], ["Si", 3.125, 4.776, 15.069], ["Rh", 2.293, 0.76, 10.204], ["Si", 0.336, 6.676, 5.14], ["Rh", 5.053, 1.696, 7.366], ["Si", 0.525, 1.026, 8.524], ["Rh", 7.721, 11.167, 10.522], ["Rh", 4.972, 10.216, 13.458], ["Rh", 2.334, 2.621, 14.361], ["Rh", 4.998, 0.544, 10.972], ["Si", 5.667, 8.528, 15.05], ["Si", 3.233, 7.702, 15.406], ["Rh", 5.098, 1.745, 13.591], ["Rh", 4.956, 10.347, 7.065], ["Si", 0.686, 3.907, 15.407], ["Si", 5.991, 11.421, 8.891], ["Si", 3.415, 6.143, 4.719], ["Si", 7.004, 6.559, 16.031], ["Rh", 1.267, 6.116, 15.978], ["Rh", 7.605, 9.847, 14.353], ["Si", 0.342, 9.306, 5.716], ["Rh", 7.644, 4.452, 4.711], ["Si", 5.909, 2.942, 5.369], ["Si", 6.172, 0.113, 8.811], ["Si", 6.787, 0.398, 12.681], ["Rh", 1.024, 0.494, 12.736], ["Rh", 5.096, 11.8, 11.051], ["Rh", 7.766, -0.08, 10.454], ["Si", 3.138, 11.397, 8.174], ["Si", 3.416, 1.89, 5.615], ["Rh", 2.111, 8.07, 4.7], ["Rh", 2.236, 11.856, 10.301], ["Si", 3.85, -0.159, 8.774], ["Si", 6.754, 11.617, 12.731], ["Rh", 0.991, 11.641, 12.88]]}, "notes_on_the_results": {"doubts": ["An atom moved by 1.2 Å from the ideal cut, so this has partly rebuilt itself, and may no longer have the named faces or the crystal's packing."]}, "run_times": ["r²SCAN relaxation of a bulk crystal, in VASP, 2 runs (8 atoms): 53 to 181 s each on 16 vCPUs (AMD EPYC).", "r²SCAN bands of a bulk crystal, in VASP (8 atoms): 1,156 s on 32 vCPUs (Intel Xeon).", "PBEsol relaxation of a bulk crystal, in VASP, 2 runs (8 atoms): 17 to 56 s each on 16 vCPUs (AMD EPYC, Intel Xeon).", "PBEsol bands of a bulk crystal, in VASP (8 atoms): 539 s on 32 vCPUs (AMD EPYC).", "RPBE relaxation of a bulk crystal, in VASP, 2 runs (8 atoms): 51 to 68 s each on 16 vCPUs (AMD EPYC, Intel Xeon).", "RPBE bands of a bulk crystal, in VASP (8 atoms): 1,160 s on 32 vCPUs (Intel Xeon).", "PBEsol relaxation of a wire, in VASP, 2 runs (84 atoms): 14,562 to 16,468 s each on 32 vCPUs (Intel Xeon).", "r²SCAN relaxation of a wire, in VASP (84 atoms): 17,905 s on 32 vCPUs (AMD EPYC).", "r²SCAN single point of a wire, in VASP, 2 runs (84 atoms): 5,346 to 6,053 s each on 32 vCPUs (AMD EPYC, Intel Xeon).", "r²SCAN bands of a wire, in VASP (84 atoms): 15,343 s on 32 vCPUs (AMD EPYC).", "r²SCAN single point of a bulk crystal, in VASP (8 atoms): 338 s on 16 vCPUs (AMD EPYC).", "PBEsol bands of a wire, in VASP (84 atoms): 14,597 s on 32 vCPUs (AMD EPYC).", "PBEsol single point of a bulk crystal, in VASP (8 atoms): 218 s on 16 vCPUs (Intel Xeon).", "RPBE bands of a wire, in VASP (84 atoms): 15,973 s on 32 vCPUs (AMD EPYC).", "RPBE single point of a bulk crystal, in VASP (8 atoms): 163 s on 16 vCPUs (Intel Xeon)."]}